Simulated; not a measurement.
{"formula": "Ba2CuTi2F14", "space_group": "C2/c", "property": "Bader charges", "method": {"name": "r²SCAN+U (U = 3 eV on Cu and 1.4 eV on Ti), with Bader's analysis of the density", "program": "our DFT code", "known_error": "In our tests on over 100 crystals, our DFT code's and VASP's mean charges of an element differed by 0.01 e in the median, and by about 0.3 e at most, in perchlorates, where our DFT code's match a calculation with all the electrons."}, "notes": ["Sites are numbered by element in the order of the structure's list, and are given only where an element's atoms differ by 0.05 e or more.", "A Bader charge is not an oxidation state: in a salt it's usually smaller, and in an alloy it also counts how the atoms share the space.", "Our own script averages the atoms' charges, and gives any maximum of the density on a bond between two like atoms of a non-metal or metalloid to those atoms.", "The remaining notes are on the crystal's structure and ground state.", "In our tests on five chlorides and bromides, the gap in r²SCAN with a U was up to 1.5 eV too narrow. We have tested no fluoride, whose gap may be several eV too narrow.", "r²SCAN+U can choose the wrong magnetic order, or give one to a crystal that really has none."], "caution": "The crystal's structure or ground state is in some doubt; see the notes after the results.", "values": {"mean_charges_e": {"Ba": 1.78, "Cu": 1.44, "Ti": 2.57, "F": -0.72}, "charges_of_unlike_sites_e": {"F1": -0.68, "F2": -0.75, "F3": -0.74, "F4": -0.68, "F5": -0.75, "F6": -0.73, "F7": -0.76}, "mean_basin_volumes_Å3": {"Ba": 23.8, "Cu": 9.3, "Ti": 6.5, "F": 14.4}}, "structure": {"cell": {"a": 14.078, "b": 5.205, "c": 15.078, "beta": 92.63}, "sites": [["Ba", "8f", 0.1841, 0.4527, 0.1165], ["Cu", "4a", 0, 0, 0], ["Ti", "8f", 0.118, 0.4897, 0.3706], ["F", "8f", -0.0053, 0.4467, 0.8387], ["F", "8f", 0.0702, 0.0603, 0.103], ["F", "8f", 0.077, 0.3262, 0.4773], ["F", "8f", 0.1377, 0.1996, 0.307], ["F", "8f", 0.1277, 0.202, 0.94], ["F", "8f", 0.1778, 0.3269, 0.7817], ["F", "8f", 0.2416, 0.4361, 0.4277]], "relaxed_in": "r²SCAN+U (U = 3 eV on Cu and 1.4 eV on Ti)", "starting_structure": "a calculated one from the Materials Project"}, "ground_state": {"method": "r²SCAN+U", "program": "our DFT code", "energy_above_hull_meV_per_atom": 56, "magnetic_order": "ferromagnetic", "kind_of_order_is_decided_in_this_method": false}, "notes_on_the_results": {"notes": ["The remaining notes are on the crystal's structure and ground state.", "The magnetic order is undecided, since the lowest states are too close to rank with confidence."]}, "run_times": {"this_property": ["Our DFT code, r²SCAN+U single point with Bader charges (38 atoms, 80 k-points, spin-polarised): 2.0 min on 16 vCPUs (AMD EPYC)."]}}